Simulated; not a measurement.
{"material": "amorphous Hf₇₃Ta₂₀Al₇ oxide", "family": "amorphous high-κ oxides", "design": {"base": "Hf", "second": "Al", "second_percent": 7, "third": "Ta", "third_percent": 20, "fourth": null, "fourth_percent": 0, "nitrogen": 0}, "nominal_atomic_percent": {"Al": 2.28, "Hf": 23.82, "O": 67.37, "Ta": 6.53}, "method": "One cell of this glass, which learned potentials quenched from the melt and DFT then relaxed. One cell's values scatter about the glass's. Springs kept the hot anions from pairing. So fast a quench leaves more disorder than a real glass has, and the composition may really crystallise or unmix. VASP then calculated the cells in r²SCAN+rVV10 at one k-point, without spin. A cell counts as relaxed if no force is over 0.15 eV/Å. A learned potential proposes how the ions follow a strain or a field, and directions in which it slides are pinned. That can leave one cell's modulus a fifth too high. The moduli are Voigt's averages, an upper bound. Neighbours are counted within 1.32 times the cation's usual distance to its three nearest anions, and their means are over the cations. The mean bond length averages each kind of bond's median. The formation energy is from the elements' crystals and molecules, whose runs had their own cutoff and k-meshes, with no correction. The electrons' responses are plain r²SCAN's. The spectrum is of independent electrons on a finer mesh, with the empty bands raised by HSE06's shift. Tauc's line is fitted where α is 30,000 to 200,000 per cm, and no gap is given where it ends well below the cells' lowest transitions. The index is at 633 nm, from ε∞ in a finite field, with that spectrum's dispersion.", "check_against_measurements": {"summary": "Against measurements on dense films and bulk glasses of oxides and oxynitrides, this method's mean error, and its root-mean-square error in a change, were: density 1% low and 5% (45 cases); Young's modulus 18% low and 21% (29 cases); index 1% high and 3% (34 cases); dielectric constant κ 3% low and 37% (76 cases); Tauc gap 13% low and 23% (31 cases, and 1 with no value). Over amorphous materials of all sorts, they were 1% high and 2% for 50 bond lengths, and 1% high and 13% for 53 coordination numbers. No formation energy or thermal conductivity was compared.", "properties": {"density": {"bar": "met", "least_change_taken_as_resolved": "12%"}, "Young's modulus": {"bar": "missed, with an error in a change of 21% (23% among films), against a bar of 11% and 64% for predicting no change", "least_change_taken_as_resolved": "26%"}, "refractive index": {"bar": "missed, with an error in a change of 4.1% among films, against a bar of 3.5% and 19% for predicting no change", "least_change_taken_as_resolved": "7%"}, "dielectric constant κ": {"bar": "missed, with an error in a change of 37% (45% among films), against a bar of 15% and 90% for predicting no change", "least_change_taken_as_resolved": "57%"}, "Tauc gap": {"bar": "missed, with an error in a change of 23%, against a bar of 9% and 39% for predicting no change", "least_change_taken_as_resolved": "26%"}, "mean bond length": {"bar": "missed, with an error in a change of 2.7% among films, against a bar of 2% and 22% for predicting no change", "least_change_taken_as_resolved": "4%"}, "mean coordination number": {"bar": "missed, with an error in a change of 13% (15% among films), against a bar of 10% and 69% for predicting no change", "least_change_taken_as_resolved": "17%"}}}, "atoms_in_the_cell": {"Al": 3, "Hf": 23, "O": 68, "Ta": 7}, "density_g_per_cm3": 8.548, "youngs_modulus_gpa": 142.174, "mean_coordination": 6.152, "mean_bond_length_angstrom": 2.06, "formation_energy_ev_per_atom": -3.522, "static_dielectric_constant": 15.872, "refractive_index": 2.057, "tauc_gap_ev": 4.944, "bulk_modulus_gpa": 130.756, "shear_modulus_gpa": 53.904, "electronic_dielectric_constant": 4.101, "hse06_gap_between_levels_at_gamma_ev": 4.651, "failures": [], "structure_from_the_learned_potential": {"cubic_cell_side_angstrom": 10.865, "positions_angstrom": {"Al": [[8.812, 4.71, 3.017], [1.394, 7.916, 5.591], [1.016, 8.685, 8.27]], "Hf": [[6.152, 8.086, 5.49], [4.278, 2.757, 7.366], [1.542, 2.11, 4.843], [6.731, 0.944, 5.027], [0.788, 5.345, 4.021], [4.582, 3.024, 10.567], [2.486, 9.057, 0.05], [10.416, 10.696, 5.969], [4.178, 9.594, 8.143], [1.32, 9.993, 2.936], [4.283, 0.427, 2.031], [6.264, 4.271, 5.247], [1.871, 1.093, 8.018], [3.805, 7.603, 3.039], [9.481, 3.334, 5.847], [9.982, 4.827, 0.346], [3.47, 4.163, 2.598], [7.447, 9.264, 2.714], [9.865, 1.96, 9.233], [9.053, 7.032, 5.574], [7.555, 10.209, 7.82], [9.636, 8.673, 0.378], [6.868, 0.091, 10.709]], "O": [[5.597, 2.274, 6.012], [2.162, 0.138, 0.737], [0.015, 7.122, 4.648], [8.721, 10.377, 1.001], [0.073, 0.842, 2.069], [0.192, 8.797, 6.636], [3.485, 4.682, 0.447], [8.047, 0.354, 3.383], [5.092, 1.135, 0.217], [1.513, 0.393, 6.062], [9.688, 6.416, 7.407], [3.822, 0.64, 7.567], [10.467, 5.238, 2.311], [7.637, 4.09, 7.035], [8.428, 0.375, 6.31], [7.047, 4.825, 3.395], [1.603, 7.645, 9.656], [10.7, 0.53, 7.971], [3.407, 9.409, 2.044], [10.267, 8.737, 9.135], [2.076, 10.055, 8.889], [9.169, 2.982, 2.923], [5.052, 7.863, 7.3], [2.252, 8.552, 4.142], [4.422, 6.979, 5.017], [8.727, 3.852, 9.715], [4.188, 8.99, 9.991], [9.502, 6.661, 10.411], [0.563, 8.967, 1.24], [1.667, 3.395, 3.127], [5.03, 6.165, 2.136], [2.541, 5.896, 3.15], [3.105, 2.381, 1.289], [7.875, 8.977, 9.717], [2.066, 6.184, 5.851], [5.81, 2.944, 8.823], [0.988, 1.649, 9.889], [2.89, 7.224, 0.911], [5.92, 10.533, 8.868], [4.771, 4.776, 6.794], [9.302, 5.134, 4.702], [3.33, 5.865, 8.657], [6.121, 10.109, 6.204], [10.326, 2.71, 0.505], [10.126, 3.063, 7.675], [8.051, 8.364, 7.099], [8.045, 8.517, 4.555], [7.672, 1.785, 0.799], [4.531, 4.001, 4.212], [6.039, 4.67, 10.534], [0.54, 3.914, 5.342], [3.225, 2.634, 9.151], [7.236, 6.235, 8.815], [7.704, 2.752, 4.934], [0.938, 4.975, 10.416], [2.568, 8.236, 7.143], [8.245, 0.796, 9.18], [2.442, 2.668, 6.576], [5.343, 3.375, 1.769], [5.36, 0.78, 3.584], [8.443, 7.891, 1.763], [10.691, 9.935, 4.144], [7.064, 6.279, 5.62], [8.195, 5.006, 1.303], [2.45, 0.774, 3.4], [10.421, 1.69, 5.041], [5.669, 8.534, 3.537], [6.042, 10.047, 1.438]], "Ta": [[8.985, 1.393, 2.052], [7.178, 4.36, 8.824], [6.29, 4.951, 1.579], [2.487, 5.997, 10.328], [3.696, 6.457, 6.798], [8.77, 7.406, 8.721], [1.298, 1.793, 0.901]]}}, "structure_relaxed_by_dft": {"cubic_cell_side_angstrom": 10.831, "positions_angstrom": {"Al": [[8.763, 4.713, 2.997], [1.384, 7.901, 5.584], [1.001, 8.682, 8.263]], "Hf": [[6.127, 8.071, 5.466], [4.272, 2.761, 7.329], [1.554, 2.095, 4.818], [6.714, 0.944, 5.004], [0.746, 5.363, 3.971], [4.584, 2.997, 10.521], [2.469, 9.044, 0.059], [10.395, 10.684, 5.959], [4.152, 9.574, 8.13], [1.326, 9.949, 2.92], [4.281, 0.418, 1.997], [6.24, 4.27, 5.224], [1.873, 1.141, 8.04], [3.778, 7.565, 3.027], [9.46, 3.318, 5.8], [9.948, 4.803, 0.332], [3.461, 4.121, 2.562], [7.422, 9.245, 2.705], [9.858, 1.948, 9.224], [9.023, 7.029, 5.566], [7.541, 10.19, 7.792], [9.596, 8.642, 0.388], [6.852, 0.08, 10.664]], "O": [[5.591, 2.275, 5.987], [2.163, 0.151, 0.793], [0.008, 7.125, 4.625], [8.692, 10.342, 1.014], [0.06, 0.809, 2.084], [0.182, 8.773, 6.631], [3.476, 4.644, 0.444], [8.027, 0.36, 3.388], [5.084, 1.105, 0.174], [1.522, 0.421, 6.062], [9.679, 6.406, 7.388], [3.809, 0.656, 7.554], [10.399, 5.271, 2.281], [7.652, 4.071, 6.992], [8.417, 0.42, 6.305], [7.005, 4.849, 3.381], [1.589, 7.615, 9.619], [10.687, 0.501, 7.99], [3.394, 9.365, 2.039], [10.225, 8.728, 9.131], [2.072, 10.039, 8.891], [9.149, 2.992, 2.946], [5.028, 7.855, 7.271], [2.253, 8.516, 4.14], [4.415, 6.926, 4.996], [8.723, 3.829, 9.648], [4.184, 8.948, 9.976], [9.463, 6.638, 10.388], [0.56, 8.926, 1.239], [1.578, 3.298, 2.926], [4.949, 6.101, 2.154], [2.512, 5.842, 3.147], [3.187, 2.326, 1.29], [7.838, 8.948, 9.7], [2.035, 6.176, 5.854], [5.806, 2.902, 8.782], [1.003, 1.682, 9.93], [2.864, 7.19, 0.92], [5.902, 10.496, 8.828], [4.787, 4.771, 6.781], [9.276, 5.136, 4.677], [3.348, 5.845, 8.635], [6.115, 10.088, 6.169], [10.259, 2.696, 0.554], [10.14, 3.007, 7.623], [8.024, 8.342, 7.074], [8.015, 8.507, 4.543], [7.627, 1.789, 0.802], [4.472, 3.943, 4.21], [6.011, 4.658, 10.47], [0.563, 3.897, 5.254], [3.207, 2.643, 9.115], [7.206, 6.216, 8.769], [7.673, 2.764, 4.887], [0.938, 4.928, 10.38], [2.56, 8.232, 7.128], [8.236, 0.783, 9.165], [2.434, 2.688, 6.556], [5.35, 3.353, 1.763], [5.339, 0.776, 3.571], [8.395, 7.843, 1.762], [10.676, 9.887, 4.155], [7.047, 6.266, 5.609], [8.158, 4.937, 1.274], [2.44, 0.774, 3.387], [10.403, 1.678, 5.002], [5.643, 8.494, 3.514], [6.019, 10.016, 1.436]], "Ta": [[8.958, 1.412, 2.045], [7.154, 4.334, 8.777], [6.26, 4.946, 1.554], [2.478, 5.973, 10.294], [3.679, 6.445, 6.775], [8.735, 7.381, 8.702], [1.302, 1.838, 1.018]]}}, "run_times": ["melt and quench on the learned potential PET-MAD-S 1.6 (with VASP's single points, to correct its pressure), 6 runs (98 to 101 atoms): 4,696 to 9,468 s each on 4 vCPUs (AMD EPYC, Intel Xeon).", "r²SCAN+rVV10 relaxation in VASP, 6 runs (98 to 101 atoms): 376 to 922 s each on 16 vCPUs (AMD EPYC, Intel Xeon).", "r²SCAN response to a field in VASP, 4 runs (98 to 101 atoms): 1,075 to 1,925 s each on 16 vCPUs (AMD EPYC, Intel Xeon).", "r²SCAN+rVV10 force constants in VASP, 4 runs (98 to 101 atoms): 572 to 755 s each on 16 vCPUs (AMD EPYC, Intel Xeon).", "r²SCAN+rVV10 elastic constants in VASP, 6 runs (98 to 101 atoms): 635 to 1,213 s each on 16 vCPUs (AMD EPYC, Intel Xeon).", "HSE06 levels in VASP, 4 runs (98 to 101 atoms): 232 to 315 s each on 16 vCPUs (AMD EPYC, Intel Xeon).", "r²SCAN optical spectrum in VASP, 4 runs (98 to 101 atoms): 470 to 813 s each on 16 vCPUs (AMD EPYC, Intel Xeon)."]}